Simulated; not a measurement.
{"formula": "ZnGeO3", "space_group": "Amm2", "property": "Bader charges", "method": {"name": "r²SCAN, with Bader's analysis of the density", "program": "our DFT code", "known_error": "In our tests on over 100 crystals, our DFT code's and VASP's mean charges of an element differed by 0.01 e in the median, and by about 0.3 e at most, in perchlorates, where our DFT code's match a calculation with all the electrons."}, "notes": ["A Bader charge is not an oxidation state: in a salt it's usually smaller, and in an alloy it also counts how the atoms share the space.", "Our own script averages the atoms' charges, and gives any maximum of the density on a bond between two like atoms of a non-metal or metalloid to those atoms.", "The remaining notes are on the crystal's structure and ground state.", "The gap of an oxide of Zn, Cd, In or tetravalent Sn in r²SCAN is often half the real one."], "structure": {"cell": {"a": 3.005, "b": 5.567, "c": 8.483}, "sites": [["Zn", "2a", 0, 0, 0], ["Ge", "2b", 0.5, 0, 0.3674], ["O", "2a", 0, 0, 0.2485], ["O", "4e", 0.5, 0.2358, 0.9731]], "relaxed_in": "r²SCAN", "starting_structure": "a calculated one from the Alexandria database"}, "values": {"mean_charges_e": {"Zn": 1.41, "Ge": 2.46, "O": -1.29}, "mean_basin_volumes_Å3": {"Zn": 10.4, "Ge": 8.2, "O": 15.9}}, "ground_state": {"method": "r²SCAN", "program": "our DFT code", "energy_above_hull_meV_per_atom": 87, "magnetic_order": "none"}, "notes_on_the_results": {"notes": ["The basins leave out 6% of the cell, where the density is under 0.001 electrons per bohr³.", "The remaining notes are on the crystal's structure and ground state.", "Another structure of this formula, one from the Materials Project in space group R-3, lies 71 meV per atom below the crystal."]}, "run_times": {"this_property": ["Our DFT code, r²SCAN single point with Bader charges (5 atoms, 540 k-points): 8 s on 4 vCPUs (AMD EPYC)."]}}